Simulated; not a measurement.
{"material": "monolayer α-In₂Se₃ (octahedral In down) on NbN(100)", "family": "contacts to monolayer semiconductors", "design": {"channel": "octa-down-In2Se3", "contact": "NbN", "face": null}, "system": "monolayer α-In₂Se₃ (octahedral In down) on NbN(100)", "channel": "α-In₂Se₃ (octahedral In down)", "contact": "NbN", "contact_structure": "rock salt", "contact_face": "(100)", "method": "One unstrained sheet on a slab of the contact, relaxed in r²SCAN+rVV10 by our DFT code, with 0.1 eV of Gaussian smearing, from a structure that the learned potential PET-MAD had chosen and relaxed. The free sheet's HSE06 band edges, with spin–orbit shifts from r²SCAN in VASP, are placed by the electrostatic potential at the sheet's innermost atoms. The values are the cells' weighted mean.", "check_against_measurements": {"summary": "Against published spectra of 18 monolayers on clean conductors (such as those of Bruix et al.), hole barriers were 0.20 eV off (root mean square, and 0.64 at worst), and the change from one channel to another 0.13 eV off, while three monolayer transistors' electron barriers (Xing et al. and Liu et al.) were 0.16 to 0.63 eV under the calculated ones. The change from one contact to another is much less sure: in those spectra it was 0.23 eV off, no better than predicting no change (0.20), and in devices, mostly of thicker flakes that were calculated as one sheet, it was 0.34 eV off against 0.42, a gain that rests on one laboratory's series, with only 5 of 14 large calculated changes measured at half their size or more. One more measured contact gave no result, as its relaxation didn't settle. A later comparison, with one spectrum each of MoSSe, WSSe, PtTe₂, phosphorene, arsenene and PbI₂ (such as that of Sakano et al.), was worse: their hole barriers were 0.38 eV off (0.73 for phosphorene), and a change of channel 0.41 eV, against 0.73 for predicting none. Beyond those, only the dichalcogenides of Mo and W, PtSe₂, InSe and GaSe were compared. The other properties, the metallic compounds and most of the other contacts weren't.", "properties": {"electron barrier": {"bar": "missed, with an error of 0.23 eV in a change of contact in spectra, against 0.20 for predicting no change, though it met the bar in devices and, over all the spectra, for a change of channel", "least_change_taken_as_resolved": "0.45 eV"}, "hole barrier": {"bar": "missed, with an error of 0.23 eV in a change of contact in spectra, against 0.20 for predicting no change, though it met the bar in devices and, over all the spectra, for a change of channel", "least_change_taken_as_resolved": "0.45 eV"}}, "failed": {"a barrier's change between two contacts, against spectra": "an error in a change of 0.23 eV, against a bar of 0.40 and 0.20 for predicting no change, though it beat that against devices"}}, "limits": "This is an ideal, clean and static contact to an undoped sheet, unlike a metal that is evaporated straight onto one. The free sheet's edges are moved rigidly, which leaves out the contact's screening of the gap and the mixing of their states. Barriers read from transistors can be far lower. Only pure Fe, Co and Ni have spin, and no charge density wave is looked for, though a contact's free top layer can relax into one. The sheet can shift one thin slab's work function by up to about 0.3 eV.", "notes": ["its edges are moved with the potential at its middle, so once carriers enter a band that lies on one side, the barriers can be off by about 0.3 eV"], "caution": "Some of these results are doubtful; see the notes after them.", "definitions": "The electron barrier is the sheet's conduction edge less the Fermi level, and the hole barrier the Fermi level less its valence edge. The spacing is between the two facing planes of atoms. The work of separation parts the two without letting either relax.", "free_sheet": {"structure": "α", "lattice_A": [4.028, 4.028], "ionisation_energy_eV": 6.893, "electron_affinity_eV": 5.355}, "values": {"electron_barrier_eV": -0.443, "hole_barrier_eV": 1.98, "work_function_of_slab_underside_eV": 3.207, "vacuum_level_change_on_adding_sheet_eV": 0.864, "rigid_work_of_separation_J_per_m2": 1.856, "spacing_between_outer_planes_A": 2.666}, "cells": [{"contact_thickness": "4 planes", "contact_strains": [0.0145, -0.0177], "area_A2": 154.55, "weight": 0.5, "values": {"electron_barrier_eV": -0.369, "hole_barrier_eV": 1.907, "work_function_of_slab_underside_eV": 3.196, "vacuum_level_change_on_adding_sheet_eV": 1.015, "rigid_work_of_separation_J_per_m2": 1.81, "spacing_between_outer_planes_A": 2.676}, "largest_force_eV_per_A": 0.092, "structure_from_learned_potential": {"cell_A": [[0.0, 6.976, 0.0], [-22.153, -3.488, 0.0], [0.0, 0.0, 30.55]], "symbols": ["Se", "In", "Se", "In", "Se", "Se", "In", "Se", "In", "Se", "Se", "In", "Se", "In", "Se", "Se", "In", "Se", "In", "Se", "Se", "In", "Se", "In", "Se", "Se", "In", "Se", "In", "Se", "Se", "In", "Se", "In", "Se", "Se", "In", "Se", "In", "Se", "Se", "In", "Se", "In", "Se", "Se", "In", "Se", "In", "Se", "Se", "In", "Se", "In", "Se", "Nb", "Nb", "Nb", "Nb", "Nb", "Nb", "Nb", "Nb", "Nb", "Nb", "Nb", "Nb", "Nb", "Nb", "Nb", "Nb", "N", "N", "N", "N", "N", "N", "N", "N", "N", "N", "N", "N", "N", "N", "N", "N", "Nb", "Nb", "Nb", "Nb", "Nb", "Nb", "Nb", "Nb", "Nb", "Nb", "Nb", "Nb", "Nb", "Nb", "Nb", "Nb", "N", "N", "N", "N", "N", "N", "N", "N", "N", "N", "N", "N", "N", "N", "N", "N", "Nb", "Nb", "Nb", "Nb", "Nb", "Nb", "Nb", "Nb", "Nb", "Nb", "Nb", "Nb", "Nb", "Nb", "Nb", "Nb", "N", "N", "N", "N", "N", "N", "N", "N", "N", "N", "N", "N", "N", "N", "N", "N", "Nb", "Nb", "Nb", "Nb", "Nb", "Nb", "Nb", "Nb", "Nb", "Nb", "Nb", "Nb", "Nb", "Nb", "Nb", "Nb", "N", "N", "N", "N", "N", "N", "N", "N", "N", "N", "N", "N", "N", "N", "N", "N"], "positions_A": [[-36.429, 1.602, 23.534], [-36.424, 3.946, 22.341], [-36.446, 3.955, 19.795], [-34.38, 2.875, 18.177], [-36.408, 1.615, 16.874], [-32.387, 1.621, 23.535], [-32.414, 3.932, 22.285], [-32.353, 4.03, 19.744], [-30.347, 2.907, 18.016], [-32.354, 1.812, 16.65], [-34.401, 5.098, 23.55], [-34.399, 7.422, 22.328], [-34.385, 7.492, 19.779], [-32.37, 6.407, 18.134], [-34.334, 5.176, 16.748], [-28.379, 1.602, 23.465], [-28.401, 3.918, 22.231], [-28.359, 3.966, 19.669], [-26.376, 2.759, 18.057], [-28.314, 1.587, 16.63], [-30.382, 5.101, 23.477], [-30.413, 7.427, 22.262], [-30.362, 7.548, 19.719], [-28.363, 6.327, 18.126], [-30.359, 5.331, 16.681], [-24.369, 1.571, 23.483], [-24.384, 3.893, 22.257], [-24.394, 3.86, 19.71], [-22.427, 2.583, 18.084], [-24.462, 1.561, 16.612], [-26.387, 5.066, 23.475], [-26.38, 7.387, 22.256], [-26.348, 7.408, 19.703], [-24.42, 6.158, 18.035], [-26.426, 5.061, 16.613], [-20.353, 1.56, 23.501], [-20.324, 3.888, 22.286], [-20.417, 3.776, 19.732], [-18.426, 2.637, 18.135], [-20.441, 1.342, 16.665], [-22.362, 5.054, 23.467], [-22.361, 7.386, 22.255], [-22.419, 7.287, 19.695], [-20.436, 6.06, 18.101], [-22.44, 4.867, 16.702], [-16.316, 1.592, 23.533], [-16.304, 3.934, 22.333], [-16.389, 3.894, 19.793], [-14.292, 2.791, 18.233], [-16.35, 1.596, 16.848], [-18.339, 5.068, 23.541], [-18.316, 7.388, 22.303], [-18.425, 7.302, 19.757], [-16.361, 6.204, 18.194], [-18.443, 4.962, 16.704], [-2.655, 5.585, 13.738], [-1.324, 2.83, 13.662], [-0.025, 0.135, 13.695], [-5.667, 4.456, 13.732], [-4.198, 1.519, 13.756], [-8.296, 2.891, 13.711], [-6.924, 0.206, 13.661], [-12.483, 4.564, 13.669], [-11.223, 1.71, 13.718], [-9.78, -1.201, 13.743], [-15.248, 3.259, 13.674], [-13.84, 0.413, 13.668], [-17.918, 1.943, 13.672], [-16.626, -0.877, 13.657], [-20.744, 0.759, 13.738], [-19.247, -2.145, 13.731], [-21.38, -1.348, 13.876], [-20.032, 2.813, 13.868], [-18.659, -0.058, 13.907], [-2.085, 0.784, 13.899], [-0.619, 4.94, 13.899], [-4.828, -0.562, 13.894], [-3.464, 3.588, 13.87], [-9.066, 0.877, 13.862], [-7.712, 5.095, 13.881], [-6.244, 2.288, 13.91], [-11.819, -0.376, 13.916], [-10.419, 3.697, 13.886], [-14.555, -1.642, 13.854], [-13.226, 2.52, 13.892], [-17.25, 4.012, 13.906], [-15.885, 1.165, 13.868], [-2.077, 0.763, 11.734], [-0.692, 4.905, 11.734], [-21.461, -1.417, 11.734], [-4.846, -0.545, 11.734], [-3.461, 3.597, 11.734], [-7.615, 5.123, 11.734], [-6.231, 2.289, 11.734], [-11.769, -0.327, 11.734], [-10.384, 3.815, 11.734], [-9.0, 0.981, 11.734], [-14.538, -1.635, 11.734], [-13.153, 2.507, 11.734], [-17.307, 4.033, 11.734], [-15.922, 1.199, 11.734], [-20.076, 2.725, 11.734], [-18.692, -0.109, 11.734], [-20.768, 0.654, 11.505], [-19.384, -2.18, 11.505], [-17.999, 1.962, 11.505], [-1.385, 2.834, 11.505], [0.0, 0.0, 11.505], [-4.154, 1.526, 11.505], [-2.769, 5.668, 11.505], [-8.307, 3.052, 11.505], [-6.923, 0.218, 11.505], [-5.538, 4.36, 11.505], [-11.076, 1.744, 11.505], [-9.692, -1.09, 11.505], [-13.846, 0.436, 11.505], [-12.461, 4.578, 11.505], [-16.615, -0.872, 11.505], [-15.23, 3.27, 11.505], [-1.385, 2.834, 9.199], [0.0, 0.0, 9.199], [-20.768, 0.654, 9.199], [-4.154, 1.526, 9.199], [-2.769, 5.668, 9.199], [-6.923, 0.218, 9.199], [-5.538, 4.36, 9.199], [-11.076, 1.744, 9.199], [-9.692, -1.09, 9.199], [-8.307, 3.052, 9.199], [-13.846, 0.436, 9.199], [-12.461, 4.578, 9.199], [-16.615, -0.872, 9.199], [-15.23, 3.27, 9.199], [-19.384, -2.18, 9.199], [-17.999, 1.962, 9.199], [-20.076, 2.725, 9.416], [-18.692, -0.109, 9.416], [-17.307, 4.033, 9.416], [-0.692, 4.905, 9.416], [-21.461, -1.417, 9.416], [-3.461, 3.597, 9.416], [-2.077, 0.763, 9.416], [-7.615, 5.123, 9.416], [-6.231, 2.289, 9.416], [-4.846, -0.545, 9.416], [-10.384, 3.815, 9.416], [-9.0, 0.981, 9.416], [-13.153, 2.507, 9.416], [-11.769, -0.327, 9.416], [-15.922, 1.199, 9.416], [-14.538, -1.635, 9.416], [-0.692, 4.905, 7.275], [-21.461, -1.417, 7.275], [-20.076, 2.725, 7.275], [-3.461, 3.597, 7.275], [-2.077, 0.763, 7.275], [-6.231, 2.289, 7.275], [-4.846, -0.545, 7.275], [-10.384, 3.815, 7.275], [-9.0, 0.981, 7.275], [-7.615, 5.123, 7.275], [-13.153, 2.507, 7.275], [-11.769, -0.327, 7.275], [-15.922, 1.199, 7.275], [-14.538, -1.635, 7.275], [-18.692, -0.109, 7.275], [-17.307, 4.033, 7.275], [-19.384, -2.18, 7.0], [-17.999, 1.962, 7.0], [-16.615, -0.872, 7.0], [-22.153, -3.488, 7.0], [-20.768, 0.654, 7.0], [-2.769, 5.668, 7.0], [-1.385, 2.834, 7.0], [-6.923, 0.218, 7.0], [-5.538, 4.36, 7.0], [-4.154, 1.526, 7.0], [-9.692, -1.09, 7.0], [-8.307, 3.052, 7.0], [-12.461, 4.578, 7.0], [-11.076, 1.744, 7.0], [-15.23, 3.27, 7.0], [-13.846, 0.436, 7.0]]}, "structure_after_dft": {"cell_A": [[0.0, 6.976, 0.0], [-22.153, -3.488, 0.0], [0.0, 0.0, 30.55]], "symbols": ["Se", "In", "Se", "In", "Se", "Se", "In", "Se", "In", "Se", "Se", "In", "Se", "In", "Se", "Se", "In", "Se", "In", "Se", "Se", "In", "Se", "In", "Se", "Se", "In", "Se", "In", "Se", "Se", "In", "Se", "In", "Se", "Se", "In", "Se", "In", "Se", "Se", "In", "Se", "In", "Se", "Se", "In", "Se", "In", "Se", "Se", "In", "Se", "In", "Se", "Nb", "Nb", "Nb", "Nb", "Nb", "Nb", "Nb", "Nb", "Nb", "Nb", "Nb", "Nb", "Nb", "Nb", "Nb", "Nb", "N", "N", "N", "N", "N", "N", "N", "N", "N", "N", "N", "N", "N", "N", "N", "N", "Nb", "Nb", "Nb", "Nb", "Nb", "Nb", "Nb", "Nb", "Nb", "Nb", "Nb", "Nb", "Nb", "Nb", "Nb", "Nb", "N", "N", "N", "N", "N", "N", "N", "N", "N", "N", "N", "N", "N", "N", "N", "N", "Nb", "Nb", "Nb", "Nb", "Nb", "Nb", "Nb", "Nb", "Nb", "Nb", "Nb", "Nb", "Nb", "Nb", "Nb", "Nb", "N", "N", "N", "N", "N", "N", "N", "N", "N", "N", "N", "N", "N", "N", "N", "N", "Nb", "Nb", "Nb", "Nb", "Nb", "Nb", "Nb", "Nb", "Nb", "Nb", "Nb", "Nb", "Nb", "Nb", "Nb", "Nb", "N", "N", "N", "N", "N", "N", "N", "N", "N", "N", "N", "N", "N", "N", "N", "N"], "positions_A": [[-36.414, 2.129, 23.028], [-36.413, 4.485, 21.879], [-36.57, 4.595, 19.373], [-34.44, 3.417, 18.112], [-36.4, 2.78, 16.477], [-32.45, 2.038, 23.26], [-32.367, 4.392, 22.123], [-32.36, 4.45, 19.588], [-30.404, 3.258, 17.815], [-32.423, 2.138, 16.561], [-34.419, 5.637, 23.157], [-34.391, 7.928, 21.858], [-34.546, 7.916, 19.337], [-32.34, 6.86, 18.074], [-33.963, 5.562, 16.517], [-28.362, 1.997, 23.332], [-28.294, 4.344, 22.159], [-28.48, 4.245, 19.592], [-26.488, 2.927, 18.129], [-28.367, 1.848, 16.568], [-30.349, 5.498, 23.356], [-30.381, 7.833, 22.161], [-30.378, 7.93, 19.618], [-28.397, 6.604, 18.12], [-30.336, 5.703, 16.586], [-24.346, 1.989, 23.42], [-24.228, 4.271, 22.177], [-24.468, 4.013, 19.617], [-22.649, 2.561, 18.061], [-24.686, 1.738, 16.523], [-26.277, 5.488, 23.346], [-26.265, 7.824, 22.175], [-26.397, 7.601, 19.627], [-24.417, 6.234, 17.689], [-26.545, 5.193, 16.608], [-19.923, 2.224, 23.838], [-20.277, 4.282, 22.298], [-20.597, 3.998, 19.693], [-18.687, 2.932, 18.135], [-20.704, 1.45, 16.577], [-22.283, 5.619, 23.208], [-21.989, 8.206, 21.972], [-22.748, 7.232, 19.454], [-20.658, 6.204, 17.969], [-22.468, 4.764, 16.494], [-16.181, 2.2, 23.13], [-16.286, 4.466, 21.793], [-16.34, 4.22, 19.261], [-14.46, 3.264, 16.8], [-17.118, 1.694, 16.534], [-18.162, 5.569, 23.231], [-18.344, 7.969, 22.228], [-18.586, 7.619, 19.694], [-16.474, 6.627, 18.08], [-18.632, 5.122, 16.586], [-2.676, 5.622, 13.824], [-1.325, 2.926, 13.753], [-0.029, 0.281, 13.813], [-5.584, 4.525, 13.801], [-4.284, 1.542, 13.842], [-8.259, 2.883, 13.818], [-6.844, 0.226, 13.751], [-12.335, 4.568, 13.745], [-11.208, 1.784, 13.833], [-9.846, -1.164, 13.834], [-15.205, 3.172, 13.76], [-13.909, 0.229, 13.845], [-17.798, 1.87, 13.834], [-16.646, -0.923, 13.74], [-20.912, 0.746, 13.85], [-19.167, -2.122, 13.823], [-21.343, -1.31, 13.953], [-20.024, 2.779, 13.835], [-18.715, -0.02, 13.941], [-2.135, 0.855, 13.918], [-0.671, 5.08, 13.982], [-4.753, -0.531, 13.986], [-3.472, 3.59, 13.927], [-9.038, 0.879, 13.911], [-7.689, 5.127, 13.883], [-6.233, 2.377, 13.993], [-11.844, -0.296, 13.989], [-10.304, 3.702, 13.975], [-14.515, -1.792, 13.864], [-13.201, 2.477, 13.926], [-17.219, 3.959, 13.988], [-15.826, 1.078, 13.988], [-2.077, 0.763, 11.787], [-0.692, 4.905, 11.787], [-21.461, -1.417, 11.787], [-4.846, -0.545, 11.787], [-3.461, 3.597, 11.787], [-7.615, 5.123, 11.787], [-6.231, 2.289, 11.787], [-11.769, -0.327, 11.787], [-10.384, 3.815, 11.787], [-9.0, 0.981, 11.787], [-14.538, -1.635, 11.787], [-13.153, 2.507, 11.787], [-17.307, 4.033, 11.787], [-15.922, 1.199, 11.787], [-20.076, 2.725, 11.787], [-18.692, -0.109, 11.787], [-20.768, 0.654, 11.579], [-19.384, -2.18, 11.579], [-17.999, 1.962, 11.579], [-1.385, 2.834, 11.579], [0.0, 0.0, 11.579], [-4.154, 1.526, 11.579], [-2.769, 5.668, 11.579], [-8.307, 3.052, 11.579], [-6.923, 0.218, 11.579], [-5.538, 4.36, 11.579], [-11.076, 1.744, 11.579], [-9.692, -1.09, 11.579], [-13.846, 0.436, 11.579], [-12.461, 4.578, 11.579], [-16.615, -0.872, 11.579], [-15.23, 3.27, 11.579], [-1.385, 2.834, 9.302], [0.0, 0.0, 9.302], [-20.768, 0.654, 9.302], [-4.154, 1.526, 9.302], [-2.769, 5.668, 9.302], [-6.923, 0.218, 9.302], [-5.538, 4.36, 9.302], [-11.076, 1.744, 9.302], [-9.692, -1.09, 9.302], [-8.307, 3.052, 9.302], [-13.846, 0.436, 9.302], [-12.461, 4.578, 9.302], [-16.615, -0.872, 9.302], [-15.23, 3.27, 9.302], [-19.384, -2.18, 9.302], [-17.999, 1.962, 9.302], [-20.076, 2.725, 9.476], [-18.692, -0.109, 9.476], [-17.307, 4.033, 9.476], [-0.692, 4.905, 9.476], [-21.461, -1.417, 9.476], [-3.461, 3.597, 9.476], [-2.077, 0.763, 9.476], [-7.615, 5.123, 9.476], [-6.231, 2.289, 9.476], [-4.846, -0.545, 9.476], [-10.384, 3.815, 9.476], [-9.0, 0.981, 9.476], [-13.153, 2.507, 9.476], [-11.769, -0.327, 9.476], [-15.922, 1.199, 9.476], [-14.538, -1.635, 9.476], [-0.692, 4.905, 7.356], [-21.461, -1.417, 7.356], [-20.076, 2.725, 7.356], [-3.461, 3.597, 7.356], [-2.077, 0.763, 7.356], [-6.231, 2.289, 7.356], [-4.846, -0.545, 7.356], [-10.384, 3.815, 7.356], [-9.0, 0.981, 7.356], [-7.615, 5.123, 7.356], [-13.153, 2.507, 7.356], [-11.769, -0.327, 7.356], [-15.922, 1.199, 7.356], [-14.538, -1.635, 7.356], [-18.692, -0.109, 7.356], [-17.307, 4.033, 7.356], [-19.384, -2.18, 7.016], [-17.999, 1.962, 7.016], [-16.615, -0.872, 7.016], [-22.153, -3.488, 7.016], [-20.768, 0.654, 7.016], [-2.769, 5.668, 7.016], [-1.385, 2.834, 7.016], [-6.923, 0.218, 7.016], [-5.538, 4.36, 7.016], [-4.154, 1.526, 7.016], [-9.692, -1.09, 7.016], [-8.307, 3.052, 7.016], [-12.461, 4.578, 7.016], [-11.076, 1.744, 7.016], [-15.23, 3.27, 7.016], [-13.846, 0.436, 7.016]]}}, {"contact_thickness": "5 planes", "contact_strains": [0.0145, -0.0177], "area_A2": 154.55, "weight": 0.5, "values": {"electron_barrier_eV": -0.516, "hole_barrier_eV": 2.054, "work_function_of_slab_underside_eV": 3.218, "vacuum_level_change_on_adding_sheet_eV": 0.713, "rigid_work_of_separation_J_per_m2": 1.903, "spacing_between_outer_planes_A": 2.656}, "largest_force_eV_per_A": 0.035, "structure_from_learned_potential": {"cell_A": [[0.0, 6.976, 0.0], [-22.153, -3.488, 0.0], [0.0, 0.0, 32.703]], "symbols": ["Se", "In", "Se", "In", "Se", "Se", "In", "Se", "In", "Se", "Se", "In", "Se", "In", "Se", "Se", "In", "Se", "In", "Se", "Se", "In", "Se", "In", "Se", "Se", "In", "Se", "In", "Se", "Se", "In", "Se", "In", "Se", "Se", "In", "Se", "In", "Se", "Se", "In", "Se", "In", "Se", "Se", "In", "Se", "In", "Se", "Se", "In", "Se", "In", "Se", "Nb", "Nb", "Nb", "Nb", "Nb", "Nb", "Nb", "Nb", "Nb", "Nb", "Nb", "Nb", "Nb", "Nb", "Nb", "Nb", "N", "N", "N", "N", "N", "N", "N", "N", "N", "N", "N", "N", "N", "N", "N", "N", "Nb", "Nb", "Nb", "Nb", "Nb", "Nb", "Nb", "Nb", "Nb", "Nb", "Nb", "Nb", "Nb", "Nb", "Nb", "Nb", "N", "N", "N", "N", "N", "N", "N", "N", "N", "N", "N", "N", "N", "N", "N", "N", "Nb", "Nb", "Nb", "Nb", "Nb", "Nb", "Nb", "Nb", "Nb", "Nb", "Nb", "Nb", "Nb", "Nb", "Nb", "Nb", "N", "N", "N", "N", "N", "N", "N", "N", "N", "N", "N", "N", "N", "N", "N", "N", "Nb", "Nb", "Nb", "Nb", "Nb", "Nb", "Nb", "Nb", "Nb", "Nb", "Nb", "Nb", "Nb", "Nb", "Nb", "Nb", "N", "N", "N", "N", "N", "N", "N", "N", "N", "N", "N", "N", "N", "N", "N", "N", "Nb", "Nb", "Nb", "Nb", "Nb", "Nb", "Nb", "Nb", "Nb", "Nb", "Nb", "Nb", "Nb", "Nb", "Nb", "Nb", "N", "N", "N", "N", "N", "N", "N", "N", "N", "N", "N", "N", "N", "N", "N", "N"], "positions_A": [[-29.682, 0.494, 25.452], [-29.789, 2.857, 24.334], [-29.777, 2.734, 21.791], [-27.578, 1.724, 20.264], [-29.954, 0.21, 18.696], [-25.739, 0.548, 25.255], [-25.741, 2.899, 24.111], [-25.65, 3.146, 21.603], [-23.481, 1.942, 20.297], [-25.42, 1.332, 18.597], [-27.728, 4.11, 25.336], [-27.759, 6.394, 23.984], [-27.648, 6.275, 21.444], [-25.637, 5.275, 18.99], [-28.396, 3.662, 18.621], [-21.779, 0.522, 25.514], [-21.689, 2.877, 24.391], [-21.501, 3.066, 21.855], [-19.51, 1.937, 20.22], [-21.371, 0.712, 18.752], [-23.765, 4.107, 25.378], [-23.688, 6.393, 24.048], [-23.674, 6.458, 21.515], [-21.424, 5.462, 20.258], [-22.95, 4.046, 18.653], [-17.698, 0.531, 25.661], [-17.691, 2.857, 24.447], [-17.565, 3.023, 21.901], [-15.601, 1.792, 20.322], [-17.532, 0.739, 18.815], [-19.698, 4.035, 25.657], [-19.705, 6.348, 24.412], [-19.488, 6.544, 21.88], [-17.483, 5.358, 20.226], [-19.393, 4.29, 18.767], [-13.673, 0.497, 25.704], [-13.653, 2.824, 24.494], [-13.601, 2.856, 21.935], [-11.737, 1.584, 20.245], [-13.748, 0.473, 18.801], [-15.671, 4.005, 25.686], [-15.69, 6.324, 24.459], [-15.551, 6.415, 21.895], [-13.593, 5.171, 20.299], [-15.536, 4.001, 18.804], [-9.622, 0.508, 25.611], [-9.636, 2.841, 24.398], [-9.697, 2.764, 21.835], [-7.772, 1.553, 20.24], [-9.88, 0.302, 18.819], [-11.619, 3.99, 25.68], [-11.677, 6.317, 24.455], [-11.598, 6.278, 21.91], [-9.643, 5.011, 20.174], [-11.775, 3.936, 18.798], [-2.802, 5.545, 16.009], [-1.321, 2.822, 15.897], [-0.145, 0.11, 16.004], [-5.608, 4.355, 15.891], [-4.215, 1.5, 15.912], [-8.232, 3.145, 15.994], [-6.804, 0.207, 15.997], [-12.293, 4.456, 15.969], [-11.095, 1.678, 15.898], [-9.755, -0.932, 15.937], [-15.356, 3.384, 15.972], [-13.729, 0.471, 15.99], [-17.928, 1.792, 15.934], [-16.687, -0.826, 15.897], [-20.943, 0.648, 15.992], [-19.273, -2.254, 15.991], [-21.448, -1.444, 16.039], [-20.099, 2.685, 15.984], [-18.765, -0.141, 16.034], [-2.171, 0.771, 15.974], [-0.756, 4.939, 16.045], [-4.805, -0.599, 15.993], [-3.488, 3.52, 15.943], [-8.946, 1.048, 15.988], [-7.627, 5.212, 15.999], [-6.217, 2.305, 16.047], [-11.772, -0.367, 16.073], [-10.291, 3.802, 16.011], [-14.532, -1.614, 15.987], [-13.146, 2.535, 16.041], [-17.323, 4.004, 16.054], [-15.863, 1.196, 16.026], [-2.077, 0.763, 13.77], [-0.692, 4.905, 13.77], [-21.461, -1.417, 13.77], [-4.846, -0.545, 13.77], [-3.461, 3.597, 13.77], [-7.615, 5.123, 13.77], [-6.231, 2.289, 13.77], [-11.769, -0.327, 13.77], [-10.384, 3.815, 13.77], [-9.0, 0.981, 13.77], [-14.538, -1.635, 13.77], [-13.153, 2.507, 13.77], [-17.307, 4.033, 13.77], [-15.922, 1.199, 13.77], [-20.076, 2.725, 13.77], [-18.692, -0.109, 13.77], [-20.768, 0.654, 13.899], [-19.384, -2.18, 13.899], [-17.999, 1.962, 13.899], [-1.385, 2.834, 13.899], [0.0, 0.0, 13.899], [-4.154, 1.526, 13.899], [-2.769, 5.668, 13.899], [-8.307, 3.052, 13.899], [-6.923, 0.218, 13.899], [-5.538, 4.36, 13.899], [-11.076, 1.744, 13.899], [-9.692, -1.09, 13.899], [-13.846, 0.436, 13.899], [-12.461, 4.578, 13.899], [-16.615, -0.872, 13.899], [-15.23, 3.27, 13.899], [-1.385, 2.834, 11.737], [0.0, 0.0, 11.737], [-20.768, 0.654, 11.737], [-4.154, 1.526, 11.737], [-2.769, 5.668, 11.737], [-6.923, 0.218, 11.737], [-5.538, 4.36, 11.737], [-11.076, 1.744, 11.737], [-9.692, -1.09, 11.737], [-8.307, 3.052, 11.737], [-13.846, 0.436, 11.737], [-12.461, 4.578, 11.737], [-16.615, -0.872, 11.737], [-15.23, 3.27, 11.737], [-19.384, -2.18, 11.737], [-17.999, 1.962, 11.737], [-20.076, 2.725, 11.479], [-18.692, -0.109, 11.479], [-17.307, 4.033, 11.479], [-0.692, 4.905, 11.479], [-21.461, -1.417, 11.479], [-3.461, 3.597, 11.479], [-2.077, 0.763, 11.479], [-7.615, 5.123, 11.479], [-6.231, 2.289, 11.479], [-4.846, -0.545, 11.479], [-10.384, 3.815, 11.479], [-9.0, 0.981, 11.479], [-13.153, 2.507, 11.479], [-11.769, -0.327, 11.479], [-15.922, 1.199, 11.479], [-14.538, -1.635, 11.479], [-0.692, 4.905, 9.206], [-21.461, -1.417, 9.206], [-20.076, 2.725, 9.206], [-3.461, 3.597, 9.206], [-2.077, 0.763, 9.206], [-6.231, 2.289, 9.206], [-4.846, -0.545, 9.206], [-10.384, 3.815, 9.206], [-9.0, 0.981, 9.206], [-7.615, 5.123, 9.206], [-13.153, 2.507, 9.206], [-11.769, -0.327, 9.206], [-15.922, 1.199, 9.206], [-14.538, -1.635, 9.206], [-18.692, -0.109, 9.206], [-17.307, 4.033, 9.206], [-19.384, -2.18, 9.452], [-17.999, 1.962, 9.452], [-16.615, -0.872, 9.452], [-22.153, -3.488, 9.452], [-20.768, 0.654, 9.452], [-2.769, 5.668, 9.452], [-1.385, 2.834, 9.452], [-6.923, 0.218, 9.452], [-5.538, 4.36, 9.452], [-4.154, 1.526, 9.452], [-9.692, -1.09, 9.452], [-8.307, 3.052, 9.452], [-12.461, 4.578, 9.452], [-11.076, 1.744, 9.452], [-15.23, 3.27, 9.452], [-13.846, 0.436, 9.452], [0.0, 0.0, 7.289], [-20.768, 0.654, 7.289], [-19.384, -2.18, 7.289], [-2.769, 5.668, 7.289], [-1.385, 2.834, 7.289], [-5.538, 4.36, 7.289], [-4.154, 1.526, 7.289], [-9.692, -1.09, 7.289], [-8.307, 3.052, 7.289], [-6.923, 0.218, 7.289], [-12.461, 4.578, 7.289], [-11.076, 1.744, 7.289], [-15.23, 3.27, 7.289], [-13.846, 0.436, 7.289], [-17.999, 1.962, 7.289], [-16.615, -0.872, 7.289], [-18.692, -0.109, 7.0], [-17.307, 4.033, 7.0], [-15.922, 1.199, 7.0], [-21.461, -1.417, 7.0], [-20.076, 2.725, 7.0], [-2.077, 0.763, 7.0], [-0.692, 4.905, 7.0], [-6.231, 2.289, 7.0], [-4.846, -0.545, 7.0], [-3.461, 3.597, 7.0], [-9.0, 0.981, 7.0], [-7.615, 5.123, 7.0], [-11.769, -0.327, 7.0], [-10.384, 3.815, 7.0], [-14.538, -1.635, 7.0], [-13.153, 2.507, 7.0]]}, "structure_after_dft": {"cell_A": [[0.0, 6.976, 0.0], [-22.153, -3.488, 0.0], [0.0, 0.0, 32.703]], "symbols": ["Se", "In", "Se", "In", "Se", "Se", "In", "Se", "In", "Se", "Se", "In", "Se", "In", "Se", "Se", "In", "Se", "In", "Se", "Se", "In", "Se", "In", "Se", "Se", "In", "Se", "In", "Se", "Se", "In", "Se", "In", "Se", "Se", "In", "Se", "In", "Se", "Se", "In", "Se", "In", "Se", "Se", "In", "Se", "In", "Se", "Se", "In", "Se", "In", "Se", "Nb", "Nb", "Nb", "Nb", "Nb", "Nb", "Nb", "Nb", "Nb", "Nb", "Nb", "Nb", "Nb", "Nb", "Nb", "Nb", "N", "N", "N", "N", "N", "N", "N", "N", "N", "N", "N", "N", "N", "N", "N", "N", "Nb", "Nb", "Nb", "Nb", "Nb", "Nb", "Nb", "Nb", "Nb", "Nb", "Nb", "Nb", "Nb", "Nb", "Nb", "Nb", "N", "N", "N", "N", "N", "N", "N", "N", "N", "N", "N", "N", "N", "N", "N", "N", "Nb", "Nb", "Nb", "Nb", "Nb", "Nb", "Nb", "Nb", "Nb", "Nb", "Nb", "Nb", "Nb", "Nb", "Nb", "Nb", "N", "N", "N", "N", "N", "N", "N", "N", "N", "N", "N", "N", "N", "N", "N", "N", "Nb", "Nb", "Nb", "Nb", "Nb", "Nb", "Nb", "Nb", "Nb", "Nb", "Nb", "Nb", "Nb", "Nb", "Nb", "Nb", "N", "N", "N", "N", "N", "N", "N", "N", "N", "N", "N", "N", "N", "N", "N", "N", "Nb", "Nb", "Nb", "Nb", "Nb", "Nb", "Nb", "Nb", "Nb", "Nb", "Nb", "Nb", "Nb", "Nb", "Nb", "Nb", "N", "N", "N", "N", "N", "N", "N", "N", "N", "N", "N", "N", "N", "N", "N", "N"], "positions_A": [[-29.612, 0.539, 25.409], [-29.709, 2.908, 24.29], [-29.823, 2.815, 21.742], [-27.653, 1.766, 20.299], [-29.864, 0.32, 18.629], [-25.678, 0.571, 25.219], [-25.681, 2.937, 24.111], [-25.68, 3.196, 21.604], [-23.55, 1.956, 20.327], [-25.498, 1.324, 18.61], [-27.653, 4.137, 25.362], [-27.696, 6.394, 23.981], [-27.66, 6.285, 21.443], [-25.583, 5.354, 19.032], [-28.31, 3.774, 18.623], [-21.733, 0.533, 25.444], [-21.631, 2.903, 24.345], [-21.501, 2.994, 21.808], [-19.539, 1.809, 19.997], [-21.545, 0.588, 18.677], [-23.71, 4.136, 25.372], [-23.644, 6.394, 24.009], [-23.697, 6.426, 21.464], [-21.414, 5.374, 20.272], [-22.97, 4.036, 18.64], [-17.638, 0.558, 25.572], [-17.571, 2.915, 24.384], [-17.634, 2.866, 21.818], [-15.679, 1.693, 20.198], [-17.479, 0.551, 18.585], [-19.631, 4.003, 25.632], [-19.639, 6.319, 24.381], [-19.525, 6.515, 21.84], [-17.533, 5.232, 20.303], [-19.392, 4.276, 18.71], [-13.576, 0.579, 25.67], [-13.571, 2.888, 24.427], [-13.687, 2.809, 21.872], [-11.76, 1.559, 20.282], [-13.724, 0.442, 18.781], [-15.559, 4.064, 25.665], [-15.58, 6.378, 24.418], [-15.576, 6.362, 21.832], [-13.634, 5.098, 20.23], [-15.58, 3.945, 18.75], [-9.547, 0.559, 25.574], [-9.555, 2.881, 24.32], [-9.712, 2.803, 21.755], [-7.792, 1.642, 20.163], [-9.906, 0.467, 18.646], [-11.534, 4.061, 25.586], [-11.595, 6.404, 24.39], [-11.638, 6.221, 21.851], [-9.678, 5.104, 20.043], [-11.782, 3.914, 18.718], [-2.889, 5.52, 16.072], [-1.306, 2.851, 15.977], [-0.127, 0.13, 16.054], [-5.631, 4.377, 15.963], [-4.166, 1.556, 15.973], [-8.236, 3.1, 16.051], [-6.812, 0.182, 16.083], [-12.355, 4.393, 16.056], [-11.051, 1.718, 16.018], [-9.734, -0.898, 16.004], [-15.379, 3.365, 16.05], [-13.661, 0.453, 16.049], [-17.974, 1.79, 16.017], [-16.656, -0.78, 16.018], [-20.977, 0.613, 16.048], [-19.232, -2.208, 16.057], [-21.423, -1.467, 16.025], [-20.113, 2.688, 15.968], [-18.797, -0.144, 15.997], [-2.134, 0.753, 15.96], [-0.793, 4.988, 16.006], [-4.811, -0.557, 15.998], [-3.473, 3.531, 15.957], [-8.917, 1.034, 15.967], [-7.66, 5.203, 15.977], [-6.212, 2.287, 16.022], [-11.749, -0.395, 16.046], [-10.316, 3.832, 15.997], [-14.507, -1.621, 15.984], [-13.17, 2.501, 16.038], [-17.326, 4.003, 16.038], [-15.852, 1.231, 15.985], [-2.077, 0.763, 13.756], [-0.692, 4.905, 13.756], [-21.461, -1.417, 13.756], [-4.846, -0.545, 13.756], [-3.461, 3.597, 13.756], [-7.615, 5.123, 13.756], [-6.231, 2.289, 13.756], [-11.769, -0.327, 13.756], [-10.384, 3.815, 13.756], [-9.0, 0.981, 13.756], [-14.538, -1.635, 13.756], [-13.153, 2.507, 13.756], [-17.307, 4.033, 13.756], [-15.922, 1.199, 13.756], [-20.076, 2.725, 13.756], [-18.692, -0.109, 13.756], [-20.768, 0.654, 13.918], [-19.384, -2.18, 13.918], [-17.999, 1.962, 13.918], [-1.385, 2.834, 13.918], [0.0, 0.0, 13.918], [-4.154, 1.526, 13.918], [-2.769, 5.668, 13.918], [-8.307, 3.052, 13.918], [-6.923, 0.218, 13.918], [-5.538, 4.36, 13.918], [-11.076, 1.744, 13.918], [-9.692, -1.09, 13.918], [-13.846, 0.436, 13.918], [-12.461, 4.578, 13.918], [-16.615, -0.872, 13.918], [-15.23, 3.27, 13.918], [-1.385, 2.834, 11.742], [0.0, 0.0, 11.742], [-20.768, 0.654, 11.742], [-4.154, 1.526, 11.742], [-2.769, 5.668, 11.742], [-6.923, 0.218, 11.742], [-5.538, 4.36, 11.742], [-11.076, 1.744, 11.742], [-9.692, -1.09, 11.742], [-8.307, 3.052, 11.742], [-13.846, 0.436, 11.742], [-12.461, 4.578, 11.742], [-16.615, -0.872, 11.742], [-15.23, 3.27, 11.742], [-19.384, -2.18, 11.742], [-17.999, 1.962, 11.742], [-20.076, 2.725, 11.472], [-18.692, -0.109, 11.472], [-17.307, 4.033, 11.472], [-0.692, 4.905, 11.472], [-21.461, -1.417, 11.472], [-3.461, 3.597, 11.472], [-2.077, 0.763, 11.472], [-7.615, 5.123, 11.472], [-6.231, 2.289, 11.472], [-4.846, -0.545, 11.472], [-10.384, 3.815, 11.472], [-9.0, 0.981, 11.472], [-13.153, 2.507, 11.472], [-11.769, -0.327, 11.472], [-15.922, 1.199, 11.472], [-14.538, -1.635, 11.472], [-0.692, 4.905, 9.23], [-21.461, -1.417, 9.23], [-20.076, 2.725, 9.23], [-3.461, 3.597, 9.23], [-2.077, 0.763, 9.23], [-6.231, 2.289, 9.23], [-4.846, -0.545, 9.23], [-10.384, 3.815, 9.23], [-9.0, 0.981, 9.23], [-7.615, 5.123, 9.23], [-13.153, 2.507, 9.23], [-11.769, -0.327, 9.23], [-15.922, 1.199, 9.23], [-14.538, -1.635, 9.23], [-18.692, -0.109, 9.23], [-17.307, 4.033, 9.23], [-19.384, -2.18, 9.442], [-17.999, 1.962, 9.442], [-16.615, -0.872, 9.442], [-22.153, -3.488, 9.442], [-20.768, 0.654, 9.442], [-2.769, 5.668, 9.442], [-1.385, 2.834, 9.442], [-6.923, 0.218, 9.442], [-5.538, 4.36, 9.442], [-4.154, 1.526, 9.442], [-9.692, -1.09, 9.442], [-8.307, 3.052, 9.442], [-12.461, 4.578, 9.442], [-11.076, 1.744, 9.442], [-15.23, 3.27, 9.442], [-13.846, 0.436, 9.442], [0.0, 0.0, 7.297], [-20.768, 0.654, 7.297], [-19.384, -2.18, 7.297], [-2.769, 5.668, 7.297], [-1.385, 2.834, 7.297], [-5.538, 4.36, 7.297], [-4.154, 1.526, 7.297], [-9.692, -1.09, 7.297], [-8.307, 3.052, 7.297], [-6.923, 0.218, 7.297], [-12.461, 4.578, 7.297], [-11.076, 1.744, 7.297], [-15.23, 3.27, 7.297], [-13.846, 0.436, 7.297], [-17.999, 1.962, 7.297], [-16.615, -0.872, 7.297], [-18.692, -0.109, 6.941], [-17.307, 4.033, 6.941], [-15.922, 1.199, 6.941], [-21.461, -1.417, 6.941], [-20.076, 2.725, 6.941], [-2.077, 0.763, 6.941], [-0.692, 4.905, 6.941], [-6.231, 2.289, 6.941], [-4.846, -0.545, 6.941], [-3.461, 3.597, 6.941], [-9.0, 0.981, 6.941], [-7.615, 5.123, 6.941], [-11.769, -0.327, 6.941], [-10.384, 3.815, 6.941], [-14.538, -1.635, 6.941], [-13.153, 2.507, 6.941]]}}], "notes_on_the_results": {"notes": ["the sheet is polar, so its ionisation energy and affinity are those of the side that faces the contact; on the free sheet's far side the vacuum level differs from that side's by −1.36 eV, in r²SCAN", "in the slab's own method the sheet's conduction edge lies at −0.57 eV from the Fermi level, so with 0.1 eV of smearing electrons enter that band and hold the Fermi level there; the electron barrier uses HSE06's edge with its spin–orbit shift, which lies at +0.13 eV from that one", "a bond in the sheet has changed by over 10%, so the barriers only say where the free sheet's edges would lie"]}, "run_times": ["starting structure from the learned potential PET-MAD, 2 runs (183 to 215 atoms): 92 to 216 s each on 16 vCPUs (AMD EPYC).", "r²SCAN+rVV10 relaxation in our DFT code, 3 runs (183 to 215 atoms): 5,478 to 6,012 s each on 60 vCPUs (Intel Xeon).", "r²SCAN+rVV10 single point in our DFT code, 2 runs (183 to 215 atoms): 306 to 457 s each on 60 vCPUs (AMD EPYC, Intel Xeon).", "r²SCAN+rVV10 single points on the whole and its two parts in our DFT code, 2 runs (183 to 215 atoms): 609 to 615 s each on 60 vCPUs (AMD EPYC, Intel Xeon)."]}